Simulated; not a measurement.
{"formula": "BaSn(AsO4)2", "space_group": "P-3", "property": "relaxed structure and formation energy", "method": {"name": "r²SCAN", "program": "dft", "known_error": "On oxides and halides in our tests, it missed measured formation enthalpies by 0.07 eV per atom and volumes by 1% on average. Its competing phases and elements may have used any of our builds. Put on one zero, their energies agreed within 0.13 meV per atom in nine of ten, but about one magnetic run in fifty ended in another state."}, "notes": ["A learned potential took the relaxation's first steps, and DFT finished it. No distortion of lower symmetry was looked for, except any that an order of spins or orbitals brings, so the crystal may be unstable against one.", "The values with spin–orbit coupling rest on a further run, with no atom moved. All the others leave it out.", "The hull is built from a list of measured and predicted phases of these elements, in the same method. Most of those were relaxed by a learned potential and then loosely by DFT, which in a few left the potential's cell as it was.", "A label such as O1 counts that element's sites, in the structure's order.", "The gap in r²SCAN is typically 20 to 30% too narrow, by our tests."], "values": {"formation_energy_eV_per_atom": -1.906, "energy_above_hull_meV_per_atom": 14, "cohesive_energy_eV_per_atom": 4.72, "band_gap_eV": 3.64, "gap_is_direct": false, "least_direct_gap_eV": 3.85, "density_g_per_cm3": 5.02, "volume_Å3_per_atom": 14.73, "magnetic_order": "none", "formation_energy_with_spin_orbit_eV_per_atom": -1.903, "band_gap_with_spin_orbit_eV": 3.62, "least_direct_gap_with_spin_orbit_eV": 3.83, "dimensions_of_bonding": 3, "is_polar": false, "nearest_neighbours_Å": {"As–O": 1.66, "Sn–O": 2.04, "Ba–O": 2.97}, "neighbours": {"Ba": "12 O (6 at 2.97 and 6 at 3.13 Å) [distorted BaO₁₂ cuboctahedron]", "Sn": "6 O at 2.04 Å [SnO₆ octahedron, angles 85 to 95°]", "As": "4 O (1 at 1.66 and 3 at 1.70 Å) [AsO₄ tetrahedron]", "O1": "1 As at 1.66 Å and 3 Ba at 2.97 Å", "O2": "1 As at 1.70 Å, 1 Sn at 2.04 Å (As–O–Sn 133°) and 1 Ba at 3.13 Å"}, "shortest_distances_of_other_pairs_Å": {"Ba–Sn": 3.96}, "lowest_mixture_of_other_formulas": [{"formula": "BaAs2O6", "space_group": "P6_3/mcm", "share_of_atoms": 0.75, "formation_energy_eV_per_atom": -1.915, "structure_is_by_analogy": true}, {"formula": "SnO2", "space_group": "P4_2/mnm", "share_of_atoms": 0.25, "formation_energy_eV_per_atom": -1.869, "structure_is_from": "the Materials Project"}], "energy_above_that_mixture_meV_per_atom": -2}, "structure": {"cell": {"a": 5.073, "c": 7.927}, "sites": [["Ba", "1a", 0, 0, 0], ["Sn", "1b", 0, 0, 0.5], ["As", "2d", "1/3", "2/3", 0.274], ["O", "2d", "1/3", "2/3", 0.0647], ["O", "6g", 0.0359, 0.3307, 0.3392]], "relaxed_in": "r²SCAN", "before_relaxation": {"source": "a calculated one from the Alexandria database", "space_group": "P-3", "cell": {"a": 5.168, "c": 8.079}, "sites": [["Ba", "1a", 0, 0, 0], ["Sn", "1b", 0, 0, 0.5], ["As", "2d", "1/3", "2/3", 0.2751], ["O", "2d", "1/3", "2/3", 0.0658], ["O", "6g", 0.036, 0.3281, 0.3385]]}}, "notes_on_the_results": {"notes": ["Through its 12 O, Ba shares faces with 2 Sn, and edges with 6 Ba and 6 As. Through its 6 O, Sn shares faces with 2 Ba, and corners with 6 As. Through its 4 O, As shares edges with 3 Ba, and corners with 3 Sn.", "The formation energy is relative to bcc Ba, grey Sn, black As (not its usual form) and O₂ molecules.", "The crystal lies 14 meV per atom above another structure of this formula, one from OQMD in space group C2/m. That structure has a formation energy of −1.920 eV per atom and 15.2 Å³ per atom, and is listed with 12 atoms in its primitive cell. On its own mesh of k-points, that structure's gap is 3.7 eV in r²SCAN.", "No moments survive from a start with parallel spins.", "The band gap is indirect, from A to Γ. The least direct gap lies at Γ."]}, "run_times": {"relaxation_and_ground_state": ["The learned potential PET-MAD, first guess at the structure, which DFT may not use (12 atoms): 10 s on 4 vCPUs (Intel Xeon).", "r²SCAN single point, 3 runs (12 atoms): from 8 s (36 k-points) to 15 s (288 k-points) on 4 vCPUs (AMD EPYC), summing to 35 s.", "r²SCAN relaxation (12 atoms, 75 k-points, 6 steps): 14 s on 4 vCPUs (AMD EPYC).", "r²SCAN single point with band energies, 2 runs (12 atoms, 75 k-points): 7 s (bands at 8 k-points) and 14 s (bands at 68 k-points) on 4 vCPUs (AMD EPYC).", "r²SCAN+SOC single point with band energies (12 atoms, 36 k-points, bands at 10 k-points): 6 s on 16 vCPUs (AMD EPYC).", "Together these used 6.9 vCPU-minutes."]}}